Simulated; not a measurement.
{"material": "amorphous Er₀.₅Mg₀.₅O₀.₉₁N₀.₂₃ on monolayer WSe₂", "family": "amorphous insulators on monolayer channels", "design": {"channel": "WSe2", "host": "Er", "guest": "Mg", "share": 0.5, "nitrogen": 0.2}, "what": "one periodic stack of amorphous Er₀.₅Mg₀.₅O₀.₉₁N₀.₂₃ and monolayer WSe₂, with two interfaces", "formula": "Er31Mg31W12H8N15O59Se24", "method": "A stack is periodic, with one perfect trigonal prismatic sheet of 12 formula units between the two faces of a film of the insulator. The film was melted and quenched alone by the learned potential PET-MAD, with every mass set to 25 u, and four hydrogens on each face, which extra anions balance (two H₂O in an oxide). Restraints kept it within 21 Å, the anions apart, and each hydrogen on an anion near its face. That potential, with D3's dispersion, laid the sheet on the film and set the stack's height. Then r²SCAN+rVV10 relaxed its atoms for up to about eight steps at Γ, and r²SCAN at one other k-point lined up the sheet and the film's middle by the potentials at their atoms. The insulator's edges are medians over 6 cells of the glass alone, which PET-MAD quenched and r²SCAN relaxed. They are from PBE0 with 1/ε∞ of exact exchange, in one snapshot of PET-MAD's zero-point and 300 K vibrations. The sheet is cut from the 2H crystal, as r²SCAN+rVV10 relaxes that. Its edges are the free sheet's in HSE06, each moved as spin–orbit coupling moves r²SCAN's. The code is our DFT code, but for the crystal, the spin–orbit shifts and the glass's ε∞, which are VASP's.", "check_against_measurements": {"summary": "This method failed its check, against 20 barriers for holes by photoemission on MoS₂ and WS₂ of one or more layers. A change of insulator was 1.31 eV off (root mean square), where 0.5 was allowed and predicting no change gives 1.28. The values were 1.0 eV off, and the worst, one each of TiO₂ and ZnO, 2.5 eV. Three changes of channel on silica were 0.95 eV off, against 0.57. Six conduction edges by internal photoemission were from 0.4 eV too low to 1.4 eV too high. These figures are from before hydrogen was tethered to the anions in the melt. The channel's gap, which the barrier for electrons subtracts, is unchecked, as are the density, the permittivity and the bonds.", "properties": {}}, "known_limit": "Where our DFT code holds a lanthanide's 4f shell in the core, it uses pslibrary's PAW files with an added f projector. That projector was set by agreement with VASP, so a repeat in VASP isn't wholly independent.", "caveats": ["The barriers rest on the dipoles of the film's faces, which the potential and the assumed amount of hydrogen set, and the standard errors leave that out. The potential feels no long-range field, and nothing keeps a film unpolarised. So a stack's barriers are for the film's middle, between faces whose own can differ by 2 eV. An insulator that is grown on a sheet may meet it quite differently, and its screening of the sheet's gap isn't included.", "A stack has a gap if r²SCAN gives it over 0.3 eV at its one k-point. The others are averaged in, and the mean is unsound if they are the majority.", "The learned potential treated Er as Y. DFT has Er with its 4f shell in the core, so the edges leave out any 4f levels.", "By our own rule, a cell is partly crystallised if its cations' strongest Bragg peak is over half a perfect crystal's. Glassy ones have 0.15 to 0.4 of it, and some lie between.", "The hybrid's gaps of these glasses can miss those of real films by about 2 eV either way. Silica's is 9.9 eV against a measured 8.9 (Afanas'ev and Stesmans, 2000).", "The quick quench leaves defects in some films, such as molecules of water, or silicon with under four anions."], "this_stack": {"electron_barrier_ev": 2.721, "hole_barrier_ev": -0.619, "r2scan_gap_at_one_k_point_ev": 0.116}, "mean_of_all_stacks": {"electron_barrier_ev": 2.204, "hole_barrier_ev": -0.1, "percent_with_a_gap": 87.5}, "partly_crystallised": false, "strongest_bragg_peak_of_the_cations": 0.272, "closest_pair_across_without_hydrogen": {"atoms": "Se–Mg", "angstrom": 2.8}, "hydrogens_on_no_anion": 0, "oxygens_with_two_or_more_hydrogens": 0, "quench_ps": 14.4, "structure_from_learned_potential": {"lattice_angstrom": [[11.424, 0.0, 0.0], [-5.712, 9.894, 0.0], [0.0, 0.0, 26.794]], "sites_fractional": [["W", 0.1406, 0.6473, 0.0598], ["Se", 0.8097, 0.3167, 0.9967], ["Se", 0.8084, 0.3152, 0.121], ["W", 0.3085, 0.9828, 0.0596], ["Se", 0.9755, 0.6482, 0.9967], ["Se", 0.9746, 0.6482, 0.1218], ["W", 0.1412, 0.1474, 0.0597], ["Se", 0.8098, 0.814, 0.997], ["Se", 0.8086, 0.8167, 0.1206], ["W", 0.3066, 0.4797, 0.0604], ["Se", 0.9783, 0.1506, 0.9962], ["Se", 0.9741, 0.148, 0.1214], ["W", 0.4729, 0.8145, 0.0593], ["Se", 0.143, 0.4817, 0.9972], ["Se", 0.141, 0.4809, 0.1222], ["W", 0.4771, 0.315, 0.0597], ["Se", 0.142, 0.9816, 0.9971], ["Se", 0.1416, 0.9813, 0.1218], ["W", 0.6427, 0.6477, 0.0592], ["Se", 0.3095, 0.3141, 0.9992], ["Se", 0.3089, 0.3138, 0.1219], ["W", 0.8113, 0.9834, 0.0579], ["Se", 0.4716, 0.6448, 0.9988], ["Se", 0.476, 0.6495, 0.1208], ["W", 0.6414, 0.1517, 0.0581], ["Se", 0.3059, 0.8148, 0.9988], ["Se", 0.3084, 0.815, 0.1217], ["W", 0.8086, 0.4823, 0.0591], ["Se", 0.4735, 0.1486, 0.996], ["Se", 0.4763, 0.1483, 0.1218], ["W", 0.9761, 0.815, 0.0593], ["Se", 0.6419, 0.4813, 0.9968], ["Se", 0.6428, 0.4824, 0.1217], ["W", 0.9755, 0.3151, 0.0591], ["Se", 0.6411, 0.9826, 0.9976], ["Se", 0.6429, 0.9848, 0.1187], ["O", 0.9989, 0.0726, 0.5762], ["O", 0.5976, 0.9371, 0.5048], ["O", 0.627, 0.0888, 0.391], ["O", 0.818, 0.4227, 0.7827], ["O", 0.0489, 0.8491, 0.5796], ["O", 0.9168, 0.9651, 0.871], ["Mg", 0.6892, 0.0772, 0.2603], ["Mg", 0.9902, 0.2248, 0.4376], ["Er", 0.3057, 0.0593, 0.457], ["O", 0.8553, 0.2736, 0.482], ["N", 0.5982, 0.5158, 0.7266], ["Mg", 0.5806, 0.3195, 0.4378], ["Er", 0.96, 0.5611, 0.8383], ["Mg", 0.3905, 0.0773, 0.6517], ["Mg", 0.3203, 0.256, 0.8269], ["Er", 0.6996, 0.9989, 0.6696], ["N", 0.8884, 0.6935, 0.6725], ["O", 0.7197, 0.8618, 0.6088], ["O", 0.4007, 0.1878, 0.7108], ["Mg", 0.9816, 0.9665, 0.4236], ["Er", 0.7989, 0.0167, 0.5454], ["O", 0.8632, 0.5896, 0.4709], ["Er", 0.7919, 0.2233, 0.8159], ["Mg", 0.5609, 0.9062, 0.9027], ["Er", 0.4547, 0.0655, 0.3396], ["Er", 0.2581, 0.3363, 0.5786], ["O", 0.1687, 0.2682, 0.6614], ["O", 0.894, 0.7216, 0.8331], ["N", 0.72, 0.267, 0.2869], ["Er", 0.6444, 0.7979, 0.4593], ["O", 0.9134, 0.0458, 0.6784], ["O", 0.0819, 0.3825, 0.5997], ["O", 0.3269, 0.5442, 0.7047], ["Er", 0.1363, 0.4803, 0.3649], ["Mg", 0.098, 0.7929, 0.3865], ["O", 0.7341, 0.0872, 0.7494], ["O", 0.7827, 0.592, 0.266], ["O", 0.2402, 0.3027, 0.7689], ["O", 0.4779, 0.1555, 0.5893], ["O", 0.6434, 0.901, 0.2245], ["N", 0.9212, 0.7964, 0.3776], ["O", 0.0396, 0.3767, 0.7292], ["Er", 0.3846, 0.6073, 0.8727], ["O", 0.5268, 0.1595, 0.4849], ["Er", 0.9525, 0.5067, 0.7134], ["Mg", 0.518, 0.6469, 0.7392], ["O", 0.8419, 0.0022, 0.4573], ["N", 0.7925, 0.1624, 0.5994], ["Mg", 0.1165, 0.0311, 0.5388], ["O", 0.3788, 0.9191, 0.779], ["Er", 0.3708, 0.3694, 0.6946], ["O", 0.1371, 0.2175, 0.2764], ["Er", 0.9165, 0.8887, 0.6318], ["N", 0.0733, 0.5648, 0.5239], ["Er", 0.6299, 0.3981, 0.311], ["Mg", 0.7734, 0.2627, 0.3614], ["O", 0.4002, 0.2489, 0.4106], ["N", 0.4729, 0.4586, 0.6158], ["O", 0.1609, 0.5255, 0.8397], ["Mg", 0.9849, 0.1939, 0.6267], ["O", 0.0861, 0.9329, 0.4744], ["Er", 0.4142, 0.0386, 0.8487], ["Mg", 0.7164, 0.5519, 0.5173], ["O", 0.4961, 0.2456, 0.8219], ["Mg", 0.9581, 0.4782, 0.4558], ["O", 0.8989, 0.3698, 0.8766], ["O", 0.0847, 0.6635, 0.7723], ["Mg", 0.8998, 0.4136, 0.2624], ["N", 0.0671, 0.4308, 0.285], ["O", 0.6963, 0.7875, 0.783], ["Er", 0.5811, 0.8994, 0.784], ["Mg", 0.2221, 0.4736, 0.7705], ["Er", 0.2348, 0.9852, 0.7436], ["Mg", 0.154, 0.4427, 0.669], ["O", 0.2866, 0.8643, 0.5018], ["O", 0.8137, 0.0491, 0.306], ["Er", 0.0698, 0.334, 0.881], ["O", 0.9658, 0.1949, 0.8221], ["Er", 0.6898, 0.5112, 0.6445], ["Er", 0.451, 0.9585, 0.5554], ["Mg", 0.9744, 0.2233, 0.3087], ["O", 0.1537, 0.4193, 0.4456], ["O", 0.5157, 0.9495, 0.2971], ["Mg", 0.492, 0.2807, 0.5383], ["O", 0.9478, 0.2889, 0.3762], ["Er", 0.5154, 0.6544, 0.5787], ["N", 0.6013, 0.7557, 0.8919], ["N", 0.2927, 0.3769, 0.8791], ["N", 0.2383, 0.9, 0.6726], ["Mg", 0.6577, 0.9657, 0.3486], ["Er", 0.8335, 0.7284, 0.7515], ["Mg", 0.0371, 0.9276, 0.8328], ["O", 0.2703, 0.9576, 0.3811], ["Mg", 0.2429, 0.4364, 0.2708], ["O", 0.4318, 0.2248, 0.3063], ["Er", 0.2643, 0.6266, 0.4755], ["O", 0.4017, 0.665, 0.7948], ["O", 0.7291, 0.3583, 0.6793], ["O", 0.11, 0.1565, 0.4076], ["O", 0.1024, 0.6308, 0.411], ["O", 0.2306, 0.044, 0.8322], ["O", 0.7352, 0.4329, 0.5716], ["Er", 0.3507, 0.786, 0.6745], ["Er", 0.262, 0.2287, 0.3477], ["O", 0.6489, 0.5749, 0.357], ["N", 0.3567, 0.8125, 0.8801], ["O", 0.7269, 0.3956, 0.3875], ["N", 0.3302, 0.5259, 0.5335], ["Mg", 0.7623, 0.7894, 0.8524], ["Mg", 0.1981, 0.5786, 0.5801], ["Mg", 0.654, 0.216, 0.6238], ["O", 0.4495, 0.6425, 0.4322], ["Mg", 0.2648, 0.73, 0.8077], ["Er", 0.0552, 0.7467, 0.5112], ["Mg", 0.7985, 0.5959, 0.4033], ["O", 0.5993, 0.7772, 0.337], ["Er", 0.6025, 0.3343, 0.7515], ["N", 0.2837, 0.2105, 0.5187], ["Er", 0.7829, 0.7658, 0.3179], ["Er", 0.3387, 0.3825, 0.4608], ["O", 0.6844, 0.7111, 0.5212], ["O", 0.6187, 0.0448, 0.8511], ["O", 0.5437, 0.817, 0.7079], ["O", 0.1228, 0.6045, 0.6531], ["Er", 0.8985, 0.3723, 0.5573], ["N", 0.3065, 0.439, 0.3441], ["O", 0.3803, 0.754, 0.5953], ["O", 0.023, 0.9514, 0.7588], ["O", 0.5211, 0.0092, 0.6484], ["Mg", 0.4846, 0.593, 0.3646], ["O", 0.3971, 0.6043, 0.2436], ["Mg", 0.6663, 0.1165, 0.4634], ["Mg", 0.077, 0.7537, 0.6392], ["O", 0.551, 0.4281, 0.4856], ["Mg", 0.5068, 0.7849, 0.2725], ["Er", 0.0252, 0.1617, 0.7449], ["H", 0.113, 0.1547, 0.2492], ["H", 0.7839, 0.5963, 0.2301], ["H", 0.4094, 0.6144, 0.2079], ["H", 0.6916, 0.8853, 0.1987], ["H", 0.6353, 0.746, 0.9259], ["H", 0.3323, 0.3592, 0.9106], ["H", 0.2894, 0.7827, 0.909], ["H", 0.9202, 0.0445, 0.8559]]}, "structure_after_r2scan": {"lattice_angstrom": [[11.424, 0.0, 0.0], [-5.712, 9.894, 0.0], [0.0, 0.0, 26.794]], "sites_fractional": [["W", 0.0896, 0.6485, 0.0611], ["Se", 0.7574, 0.3172, 0.9976], ["Se", 0.7555, 0.3155, 0.123], ["W", 0.2565, 0.9835, 0.0613], ["Se", 0.9237, 0.6499, 0.9987], ["Se", 0.9228, 0.6479, 0.1235], ["W", 0.089, 0.1485, 0.0619], ["Se", 0.7608, 0.8174, 0.9994], ["Se", 0.7568, 0.8158, 0.1228], ["W", 0.2546, 0.4811, 0.0614], ["Se", 0.9249, 0.1505, 0.9983], ["Se", 0.9217, 0.1495, 0.1237], ["W", 0.4212, 0.8157, 0.06], ["Se", 0.0899, 0.4819, 0.9983], ["Se", 0.0885, 0.4816, 0.1237], ["W", 0.4232, 0.3162, 0.0611], ["Se", 0.0901, 0.9834, 0.9989], ["Se", 0.0907, 0.9829, 0.1243], ["W", 0.5905, 0.6491, 0.0603], ["Se", 0.2542, 0.3141, 0.9998], ["Se", 0.2568, 0.316, 0.1241], ["W", 0.7576, 0.9835, 0.0606], ["Se", 0.4203, 0.6464, 0.9985], ["Se", 0.4239, 0.6507, 0.1216], ["W", 0.59, 0.1509, 0.0598], ["Se", 0.2538, 0.8164, 0.9989], ["Se", 0.2567, 0.8159, 0.1233], ["W", 0.7561, 0.4822, 0.0606], ["Se", 0.4216, 0.1495, 0.998], ["Se", 0.4248, 0.1502, 0.1232], ["W", 0.9254, 0.8168, 0.0616], ["Se", 0.5894, 0.482, 0.9981], ["Se", 0.5901, 0.4832, 0.1231], ["W", 0.9225, 0.316, 0.0607], ["Se", 0.5902, 0.9824, 0.9982], ["Se", 0.5886, 0.9836, 0.1218], ["O", 0.0022, 0.0707, 0.5731], ["O", 0.6101, 0.9349, 0.5075], ["O", 0.6342, 0.0905, 0.3917], ["O", 0.826, 0.4124, 0.7811], ["O", 0.0511, 0.8439, 0.5756], ["O", 0.9247, 0.9593, 0.8707], ["Mg", 0.6993, 0.0871, 0.2651], ["Mg", 0.0018, 0.2259, 0.4379], ["Er", 0.3231, 0.0579, 0.4603], ["O", 0.8647, 0.2314, 0.4939], ["N", 0.6028, 0.5104, 0.7262], ["Mg", 0.5897, 0.3168, 0.4363], ["Er", 0.9626, 0.5535, 0.8328], ["Mg", 0.4071, 0.077, 0.6509], ["Mg", 0.3331, 0.2518, 0.8268], ["Er", 0.708, 0.0061, 0.6662], ["N", 0.8878, 0.7062, 0.6693], ["O", 0.7171, 0.8769, 0.6043], ["O", 0.417, 0.1908, 0.7099], ["Mg", 0.99, 0.9613, 0.4167], ["Er", 0.8163, 0.0484, 0.5431], ["O", 0.8848, 0.589, 0.4692], ["Er", 0.7986, 0.2158, 0.8124], ["Mg", 0.5699, 0.8963, 0.899], ["Er", 0.4681, 0.0678, 0.342], ["Er", 0.277, 0.3395, 0.5798], ["O", 0.1777, 0.2629, 0.6631], ["O", 0.9066, 0.72, 0.8287], ["N", 0.7314, 0.2767, 0.2837], ["Er", 0.6646, 0.7927, 0.4721], ["O", 0.9176, 0.0325, 0.6768], ["O", 0.1023, 0.3822, 0.5973], ["O", 0.3369, 0.5417, 0.7034], ["Er", 0.1592, 0.4786, 0.3676], ["Mg", 0.121, 0.7957, 0.3866], ["O", 0.7306, 0.0904, 0.7457], ["O", 0.7631, 0.5948, 0.2627], ["O", 0.251, 0.2999, 0.769], ["O", 0.4992, 0.1571, 0.5892], ["O", 0.6658, 0.9226, 0.2252], ["N", 0.9408, 0.7877, 0.3739], ["O", 0.0479, 0.3707, 0.7265], ["Er", 0.3923, 0.6036, 0.8677], ["O", 0.5416, 0.1621, 0.484], ["Er", 0.9607, 0.4967, 0.7117], ["Mg", 0.531, 0.6474, 0.7365], ["O", 0.8489, 0.9822, 0.4556], ["N", 0.812, 0.1776, 0.604], ["Mg", 0.1233, 0.0313, 0.5363], ["O", 0.3869, 0.9169, 0.7775], ["Er", 0.3823, 0.3687, 0.6952], ["O", 0.1701, 0.2153, 0.275], ["Er", 0.9041, 0.8813, 0.6215], ["N", 0.093, 0.5641, 0.5195], ["Er", 0.6437, 0.3997, 0.31], ["Mg", 0.7901, 0.2585, 0.3582], ["O", 0.4, 0.2495, 0.4164], ["N", 0.4835, 0.4601, 0.6185], ["O", 0.1737, 0.5207, 0.8351], ["Mg", 0.9984, 0.1909, 0.6268], ["O", 0.102, 0.937, 0.47], ["Er", 0.4267, 0.0329, 0.8448], ["Mg", 0.7424, 0.5485, 0.5205], ["O", 0.5086, 0.2381, 0.8192], ["Mg", 0.9813, 0.4847, 0.4482], ["O", 0.9132, 0.3656, 0.8736], ["O", 0.0895, 0.6496, 0.7699], ["Mg", 0.9208, 0.3895, 0.2644], ["N", 0.08, 0.4023, 0.2922], ["O", 0.7109, 0.7955, 0.7809], ["Er", 0.5901, 0.8992, 0.7782], ["Mg", 0.2311, 0.4705, 0.7669], ["Er", 0.2551, 0.9953, 0.7423], ["Mg", 0.1656, 0.4421, 0.6671], ["O", 0.3019, 0.8763, 0.5064], ["O", 0.8205, 0.0846, 0.317], ["Er", 0.0803, 0.3307, 0.8715], ["O", 0.9718, 0.1883, 0.816], ["Er", 0.6989, 0.5167, 0.6474], ["Er", 0.4675, 0.9546, 0.5595], ["Mg", 0.0102, 0.1972, 0.3182], ["O", 0.1895, 0.4144, 0.4446], ["O", 0.5239, 0.9493, 0.2993], ["Mg", 0.5045, 0.2754, 0.5375], ["O", 0.9566, 0.3379, 0.3955], ["Er", 0.5288, 0.6573, 0.5836], ["N", 0.6055, 0.7408, 0.8927], ["N", 0.3033, 0.376, 0.8798], ["N", 0.2474, 0.9012, 0.6737], ["Mg", 0.6639, 0.9603, 0.3534], ["Er", 0.8602, 0.7558, 0.7476], ["Mg", 0.0512, 0.9276, 0.8327], ["O", 0.2907, 0.9649, 0.3844], ["Mg", 0.2642, 0.4334, 0.2732], ["O", 0.447, 0.2281, 0.3106], ["Er", 0.283, 0.6196, 0.4747], ["O", 0.4163, 0.6691, 0.793], ["O", 0.7418, 0.3684, 0.6804], ["O", 0.0761, 0.1492, 0.3835], ["O", 0.1435, 0.6408, 0.41], ["O", 0.2446, 0.0405, 0.8344], ["O", 0.7588, 0.4296, 0.5751], ["Er", 0.3596, 0.7856, 0.6726], ["Er", 0.2866, 0.2405, 0.3507], ["O", 0.664, 0.5748, 0.3584], ["N", 0.365, 0.8061, 0.8796], ["O", 0.7272, 0.3877, 0.384], ["N", 0.3541, 0.5283, 0.5345], ["Mg", 0.7689, 0.7832, 0.8502], ["Mg", 0.213, 0.5806, 0.5787], ["Mg", 0.6834, 0.2495, 0.6185], ["O", 0.4808, 0.6488, 0.4357], ["Mg", 0.2717, 0.7263, 0.8048], ["Er", 0.0778, 0.7521, 0.5095], ["Mg", 0.812, 0.5925, 0.403], ["O", 0.6199, 0.78, 0.333], ["Er", 0.6153, 0.3354, 0.7499], ["N", 0.298, 0.2128, 0.5203], ["Er", 0.7917, 0.7516, 0.3184], ["Er", 0.3748, 0.3995, 0.4665], ["O", 0.7034, 0.6993, 0.5327], ["O", 0.63, 0.0362, 0.8482], ["O", 0.5536, 0.8164, 0.7046], ["O", 0.125, 0.6004, 0.6522], ["Er", 0.924, 0.3766, 0.5564], ["N", 0.3334, 0.4465, 0.3447], ["O", 0.3871, 0.7484, 0.5953], ["O", 0.0442, 0.9604, 0.7592], ["O", 0.5177, 0.988, 0.6444], ["Mg", 0.5071, 0.6022, 0.367], ["O", 0.4024, 0.611, 0.2438], ["Mg", 0.6714, 0.1084, 0.4634], ["Mg", 0.0808, 0.7602, 0.64], ["O", 0.5773, 0.4304, 0.4869], ["Mg", 0.5261, 0.7916, 0.2717], ["Er", 0.0419, 0.1599, 0.7399], ["H", 0.1704, 0.1548, 0.2502], ["H", 0.7796, 0.597, 0.2275], ["H", 0.4022, 0.6201, 0.2081], ["H", 0.7303, 0.9148, 0.2047], ["H", 0.6269, 0.7091, 0.9252], ["H", 0.3535, 0.3676, 0.9099], ["H", 0.295, 0.7758, 0.9075], ["H", 0.9255, 0.0364, 0.8546]]}, "definitions": "The barrier for holes is the channel's valence edge less the insulator's, and that for electrons is the insulator's conduction edge less the channel's. By our own rule, the glass's valence edge passes over one filled level for every 20 anions, which in oxides usually puts it 0.2 to 0.7 eV under the highest, and with nitrogen can put it further. Its conduction edge passes over up to as many empty levels that are spread over fewer than ten atoms.", "run_times": ["r²SCAN and HSE06 on the channel in our DFT code, 2 runs (3 to 12 atoms): 24 to 45 s each on 16 vCPUs (AMD EPYC, Intel Xeon).", "melt, quench and vibrations of the glass with PET-MAD, 6 runs (111 atoms): 1,550 to 1,617 s each on 4 vCPUs (AMD EPYC).", "r²SCAN relaxation of the glass in our DFT code, 6 runs (111 atoms): 179 to 303 s each on 16 vCPUs (AMD EPYC, Intel Xeon).", "levels of the glass in our DFT code, once with HSE06 and twice with dielectric-dependent PBE0, 6 runs (111 atoms): 250 to 359 s each on 16 vCPUs (AMD EPYC).", "melt and quench of the film with PET-MAD, 16 runs (144 atoms): 1,059 to 2,500 s each on 4 vCPUs (AMD EPYC, Intel Xeon).", "relaxation of the sheet on the film with PET-MAD and D3, 16 runs (180 atoms): 201 to 595 s each on 4 vCPUs (AMD EPYC, Intel Xeon).", "r²SCAN+rVV10 relaxation of the stack in our DFT code, 16 runs (180 atoms): 109 to 325 s each on 16 vCPUs (AMD EPYC, Intel Xeon)."]}